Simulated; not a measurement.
{"series": "Al(CH3O)(CH3)* → Al(CH3)* + CH3O*, on the clean faces of conductors", "what_changes": "the face", "about": "These values are gathered from the members' own records, and the series may have further members that aren't given here. A pair of members is compared in the methods that have both. The methods disagree on it if two put it in opposite orders, each by more than any stated margin, and it's otherwise too close to tell if one is within that margin. Signs are counted likewise. A percentage is null where the mean size is within the margin. Agreement between methods doesn't show that they're right.", "quantities": [{"quantity": "the reaction's energy, in eV", "methods_and_checks": ["Plane-wave PAW DFT. rev-vdW-DF2 made the structures and vibrations, from starts that learned potentials proposed, and r²SCAN+rVV10, optB88-vdW and RPBE are single points on those structures. optB88-vdW is close kin to rev-vdW-DF2, so their agreement shows little, and RPBE has no dispersion, so it binds large fragments too weakly. A star marks what is adsorbed. Each fragment is alone in its cell on a clean face, where a film that grows is crowded and rough. Energies are electronic, with no zero-point energy unless they say so. Against 9 binding energies of H, O and small molecules on Ru, Rh and Ir, derived from measurements, the mean absolute error was 0.33 eV (29% of the mean size) in rev-vdW-DF2, 0.49 (43%) in r²SCAN+rVV10, 0.33 (29%) in optB88-vdW and 0.29 (25%) in RPBE. In rev-vdW-DF2, all of them were too strong. RPBE's error is mostly that of NH₃ and two alkanes, which it binds too weakly or not at all. In rev-vdW-DF2, 7 differences between them of over 0.2 eV (0.61 on average) were 25% off, and 100% had the right sign. So rev-vdW-DF2 missed our pass mark (0.2 eV and 25%, with differences under 50% off and 85% right in sign). Trends between faces are barely tested. No measured case had a halogen, a precursor or a large ligand, or was on Mo or a compound. In all 26 whole reactions that were checked against tabulated enthalpies (of metal halides, carbonyls and RuO₄), all four methods put the way from the gaseous precursor to the film too far uphill, by a mean 1.6 to 1.9 eV a molecule (47% to 57% of the mean size). Their spread doesn't show this error, and how it's shared among the steps is unknown."], "members": [{"member": "Al₃Ta(110)", "rev-vdW-DF2": 0.65, "r²SCAN+rVV10": 0.72, "optB88-vdW": 0.67, "RPBE": 0.61}, {"member": "D0₂₃-ZrAl₃(110)", "rev-vdW-DF2": 0.16, "r²SCAN+rVV10": 0.08, "optB88-vdW": 0.21, "RPBE": 0.11}], "agreement": {"margin": 0.05, "all methods but RPBE": {"on_each_member's_sign": {"agree": 2, "disagree": 0}, "on_each_pair's_order": {"agree": 1, "disagree": 0}}, "all methods": {"on_each_member's_sign": {"agree": 2, "disagree": 0}, "on_each_pair's_order": {"agree": 1, "disagree": 0}}, "r²SCAN+rVV10 against rev-vdW-DF2": {"on_each_member's_sign": {"agree": 2, "disagree": 0}, "on_each_pair's_order": {"agree": 1, "disagree": 0}, "mean_difference": -0.005, "mean_absolute_difference_as_percent_of_the_mean_size": 18.5, "mean_absolute_difference_in_changes_between_members_as_percent_of_their_mean_size": 30.6}, "optB88-vdW against rev-vdW-DF2": {"on_each_member's_sign": {"agree": 2, "disagree": 0}, "on_each_pair's_order": {"agree": 1, "disagree": 0}, "mean_difference": 0.035, "mean_absolute_difference_as_percent_of_the_mean_size": 8.6, "mean_absolute_difference_in_changes_between_members_as_percent_of_their_mean_size": 6.1}, "RPBE against rev-vdW-DF2": {"on_each_member's_sign": {"agree": 2, "disagree": 0}, "on_each_pair's_order": {"agree": 1, "disagree": 0}, "mean_difference": -0.045, "mean_absolute_difference_as_percent_of_the_mean_size": 11.1, "mean_absolute_difference_in_changes_between_members_as_percent_of_their_mean_size": 2.0}}}, {"quantity": "the barrier, as the rise from the reactants to the highest of them, the top and the products, in eV", "methods_and_checks": ["Plane-wave PAW DFT. rev-vdW-DF2 made the structures and vibrations, from starts that learned potentials proposed, and r²SCAN+rVV10, optB88-vdW and RPBE are single points on those structures. optB88-vdW is close kin to rev-vdW-DF2, so their agreement shows little, and RPBE has no dispersion, so it binds large fragments too weakly. A star marks what is adsorbed. Each fragment is alone in its cell on a clean face, where a film that grows is crowded and rough. Energies are electronic, with no zero-point energy unless they say so. Against 15 barriers of small molecules on Ru, Rh, Ir and NiAl, derived from measurements (three are those of functionals that match molecular beams, one of them RPBE), the mean absolute error was 0.41 eV (46% of the mean size) in rev-vdW-DF2, 0.50 (55%) in r²SCAN+rVV10, 0.35 (39%) in optB88-vdW and 0.16 (18%) in RPBE. On average rev-vdW-DF2 put the 7 from the gas 0.56 eV (77%) too low, the 5 splittings on the surface 0.29 eV (31%) too low and the 3 recombinations 0.28 eV (22%) too high. In rev-vdW-DF2, 29 differences between them of over 0.2 eV (0.87 on average) were 58% off, and 86% had the right sign. So rev-vdW-DF2 missed our pass mark (0.2 eV and 25%, with differences under 50% off and 85% right in sign). RPBE met it. Trends between faces are barely tested. No measured case had a halogen, a precursor or a large ligand, or was on Mo or a silicide. In all 26 whole reactions that were checked against tabulated enthalpies (of metal halides, carbonyls and RuO₄), all four methods put the way from the gaseous precursor to the film too far uphill, by a mean 1.6 to 1.9 eV a molecule (47% to 57% of the mean size). Their spread doesn't show this error, and how it's shared among the steps is unknown."], "members": [{"member": "Al₃Ta(110)", "r²SCAN+rVV10": 0.84, "optB88-vdW": 0.77, "RPBE": 0.79}, {"member": "D0₂₃-ZrAl₃(110)", "rev-vdW-DF2": 0.58, "r²SCAN+rVV10": 0.61, "optB88-vdW": 0.61, "RPBE": 0.65}]}]}